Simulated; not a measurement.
{"formula": "C4H10N2O", "space_group": "P2_1/c", "property": "refractive index and optical absorption", "method": {"name": "r²SCAN+rVV10 by independent particles, moved to HSE06's gap, without excitons, local fields, phonons or spin–orbit coupling", "program": "dft", "known_error": "In our tests on three crystals of molecules or rare-gas atoms the refractive index was 6 to 9% too high, partly because their relaxed cells are denser than the measured ones."}, "notes": ["Local fields, which are strong in a molecule or a molecular ion, would lower the index most along its bonds, and can halve the birefringence, though they hardly changed a carbonate's.", "The onsets rest on HSE06's gap, which is too narrow in such crystals, and leave out excitons, which lower a real edge and so take back much of that error, or reverse it. In our two tests, that gap lay 0.3 and 0.4 eV above the measured edge of absorption.", "Coordinates of k are in the reciprocal axes of the conventional cell.", "The remaining notes are on the crystal's structure and ground state.", "In a crystal of molecules, the gap in r²SCAN+rVV10 was typically 35 to 45% narrower than by G₀W₀ in our tests."], "structure": {"cell": {"a": 7.396, "b": 7.707, "c": 9.119, "beta": 97.42}, "sites": [["C", "4e", 0.1082, 0.1868, 0.4525], ["C", "4e", 0.1552, 0.1622, 0.8573], ["C", "4e", 0.2434, 0.0152, 0.9513], ["C", "4e", 0.3583, 0.7209, 0.919], ["H", "4e", 0.014, 0.2266, 0.5292], ["H", "4e", 0.0444, 0.0817, 0.3846], ["H", "4e", 0.0317, 0.1147, 0.7898], ["H", "4e", 0.1532, 0.5284, 0.53], ["H", "4e", 0.2304, 0.1339, 0.5172], ["H", "4e", 0.2483, 0.2057, 0.7805], ["H", "4e", 0.2763, 0.6145, 0.2487], ["H", "4e", 0.368, 0.063, 0.0172], ["H", "4e", 0.3997, 0.6328, 0.7155], ["H", "4e", 0.4698, 0.4919, 0.8651], ["O", "4e", 0.3827, 0.6986, 0.0565], ["N", "4e", 0.2848, 0.6299, 0.3597], ["N", "4e", 0.4009, 0.599, 0.8232]], "relaxed_in": "r²SCAN+rVV10", "starting_structure": "a measured one from the Crystallography Open Database"}, "values": {"refractive_index_at_long_wavelengths": 1.6, "electronic_permittivity": 2.55, "refractive_index_at_589_nm": 1.61, "refractive_index_at_589_nm_by_polarisation": {"along a": 1.55, "along b": 1.63, "perpendicular to the ab plane": 1.65}, "birefringence_at_long_wavelengths": 0.102, "birefringence_at_589_nm": 0.107, "abbe_number": 60, "onset_of_direct_absorption_at_1_per_μm_eV": 7.09, "onset_above_band_gap_eV": 0.03, "onset_of_direct_absorption_at_10_per_μm_eV": 7.11, "direct_absorption_at_589_nm_per_μm": 0, "efficiency_of_an_ideal_solar_cell_0.5_μm_thick_by_direct_absorption_percent": 0.0}, "ground_state": {"method": "r²SCAN+rVV10", "program": "dft", "energy_above_hull_meV_per_atom": 53, "magnetic_order": "none"}, "notes_on_the_results": {"notes": ["Every transition is moved up by 1.09 eV, which makes the least direct gap 7.09 eV, as in HSE06. The band gap in HSE06 is 7.06 eV, and without phonons nothing is absorbed between the two.", "The transition across r²SCAN+rVV10's least direct gap, at the zone-boundary point k = (0.5, 0.5, 0), is weak: its Kane energy 2|p|²/m is 0.19 eV, as a mean over polarisations. Several states lie at each end, and the Kane energy is summed over those at one end. The first transition at that point whose mean Kane energy is 1 eV or more lies 0.20 eV higher. But absorption is strong just above that gap, so the transition across the least direct gap doesn't describe the edge.", "The polarisations' onsets lie close together: their spread, from where one reaches 1 per μm to where all do, is 0.06 eV.", "Up to 14 eV, the mean ε₂, smoothed by 0.1 eV, has peaks of 2.0 at 7.3 eV and 2.1 at 7.9 eV.", "The remaining notes are on the crystal's structure and ground state.", "Its volume ends 8% smaller than in the measured structure from which it began. The calculation leaves out thermal and zero-point expansion."]}, "run_times": {"this_property": ["HSE06 single point with band energies (68 atoms, 12 k-points, bands at 9 k-points): 35 s on 16 vCPUs (AMD EPYC).", "r²SCAN+rVV10 single point with independent-particle optics (68 atoms, 36 k-points, 233 bands, k·p interpolation between the k-points): 38 s on 16 vCPUs (AMD EPYC).", "r²SCAN+rVV10 single point with independent-particle optics (68 atoms, 36 k-points, 1 k-point for the optics, 107 empty bands): 19 s on 16 vCPUs (AMD EPYC).", "Together these used 25 vCPU-minutes."]}}